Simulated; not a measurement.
{"formula": "Ni3Sn4", "space_group": "C2/m", "property": "the elastic constants, and the bulk, shear and Young's moduli", "method": {"name": "small strains, starting from the crystal as relaxed in r²SCAN+rVV10", "program": "our DFT code", "run_in": "r²SCAN+rVV10", "as_run": ["Our DFT code strained the relaxed crystal, in r²SCAN+rVV10."], "in_general": "The cell is strained slightly along each independent direction, its atoms are relaxed, and the elastic constants are read from the stresses, in the ground state's own method and magnetic order. The moduli are Hill's means for a dense polycrystal at 0 K. They say how a perfect crystal gives at first, and nothing of when it yields or breaks. Our DFT code, VASP or ABINIT gives the forces and stresses, and our own scripts fit the constants to them. Outside our DFT code they also relax the atoms, and they correct VASP's stress for its cutoff."}, "notes": ["Our DFT code strained the relaxed crystal, in r²SCAN+rVV10."], "structure": {"cell": {"a": 12.13, "b": 4.041, "c": 5.182, "beta": 105.19}, "sites": [["Ni", "2a", 0, 0, 0], ["Ni", "4i", 0.2154, 0, 0.3361], ["Sn", "4i", 0.172, 0, 0.8122], ["Sn", "4i", 0.4275, 0, 0.6863]], "relaxed_in": "r²SCAN+rVV10", "starting_structure": "a measured one from the Crystallography Open Database"}, "values": {"bulk_modulus_in_GPa": 118, "shear_modulus_in_GPa": 58, "Young's_modulus_in_GPa": 149}, "notes_on_the_results": {"notes": ["Elastic constants in GPa (atoms relaxed under strains of about 2%, x along a and y in the plane of a and b): C₁₁ = 210, C₁₂ = 75.6, C₁₃ = 74.0, C₂₂ = 182, C₂₃ = 91.9, C₃₃ = 195, C₄₄ = 71.5, C₅₅ = 59.8, C₆₆ = 53.0, C₁₅ = −27.1, C₂₅ = 6.9, C₃₅ = −9.1, C₄₆ = 11.1.", "A polycrystal, by Hill's mean: bulk modulus 118 GPa, shear modulus 57.9 GPa, Young's modulus 149 GPa, Poisson's ratio 0.29."]}, "run_times": {"this_calculation": ["Our DFT code, r²SCAN+rVV10 relaxation in a fixed cell for the elastic constants, 8 runs (7 atoms, 3,757 k-points): from 2.4 min (4 steps) to 8.8 min (5 steps) on 16 vCPUs, summing to 37 min."]}}